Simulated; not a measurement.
{"material": "GaN with Y on 8.33% of the cation sites, as a (0001) film at +2% biaxial strain", "series": ["GaN with 4 X on cation sites, in a cell of 48 formula units, as a film at +2% strain: the element X changes", "Wurtzites with 4 Y on cation sites, in a cell of 48 formula units, as a film at +2% strain: the host changes", "GaN with 4 Y on cation sites, in a cell of 48 formula units, as a film: the strain changes", "GaN with n Y on cation sites, in a cell of 48 formula units, as a film at +2% strain: the number n changes"], "method": "Plane-wave PAW DFT in our DFT code, with static nuclei, in a neutral periodic cell of 48 formula units, Ga44Y4N48. Structures were searched with the learned potential PET-MAD, which also proposed the steps, and relaxed on r²SCAN+rVV10's forces at the k-point (¼, ¼, ¼). Values in r²SCAN, PBEsol and LDA are each relaxed again in that functional, on its own lattice, and HSE06's are single points on the r²SCAN+rVV10 structures. Energies, gaps and charges are taken on four k-points that include Γ, after a search for lower electronic states, which also tries spin in the main method, and in the others if the gap is narrow. A gap is between the last filled and the first empty level there, a defect's included. The smooth cutoff is centred at 570 eV, or 510 eV in HSE06. The film is a bulk cell with no surfaces, whose plane is held at this strain from the same composition's stress-free wurtzite phase (positive is tensile). Its height is free. The cations are in one fixed quasi-random arrangement. Coordinations are Hoppe's effective ones, with their weighted bond lengths. The dopants' and vacancies' sites aren't searched again in the reversed state, so it can differ in energy. Uniform reversal is a climbing elastic band on which the columns of atoms along c are held in step. The atoms are otherwise free. A barrier is its top over the starting state. That top wasn't tested for a second unstable direction, so a lower way may lie beside it. The polarisation is half the charge that a reversal moves along c, by Berry phases. Those phases, and the images' and the reversed state's energies, are at (¼, ¼, ¼). The steepest slope is the field along c at which the band's own path would run downhill throughout. Nothing is relaxed in a field, so it only estimates the intrinsic coercive field. Real films switch by nuclei and moving walls, at lower fields. The free path holds no atoms, and its barrier depends on the cell's size. It was searched with PET-MAD, on which its way between the saddles rests. The other methods have only the saddle that is highest in the main one.", "known_errors": ["The checks against measurements give mean differences, for r²SCAN+rVV10 unless another method is named. Our marks were set beforehand. A value's is in brackets, and changes between compositions or stresses have to be within 50% of their size, with 80% going the right way.", "The polarisation, against the remanent one of AlScN, AlBN, AlYN, AlGdN, GaScN and ZnMgO films: 7% off on 15 values (mark 10%); the changes are 37% off; 6 of 6 go the right way. This met our marks.", "The steepest slope of a uniform reversal's energy against its polarisation, in stress-free cells, against alloy films' coercive fields: 4.0 times as large on 9 values (mark 50%). This missed our marks. In clamped AlScN it's 6 times. Films switch by nuclei and moving walls.", "That slope's relative changes, against those of coercive fields: the changes are 39% off; 12 of 14 go the right way. This met our marks.", "Barriers have no measured values. Other dopants weren't checked, nor the effects of vacancies.", "VASP's r²SCAN+rVV10 differs by 1% on 6 barriers (of 228 meV per formula unit on average).", "In undoped crystals, on 24 barriers (of 409 meV per formula unit on average), the differences from the RPA are 3% for r²SCAN+rVV10, 4% for r²SCAN, 8% for PBEsol, 4% for LDA and 2% for HSE06.", "The free path is searched twice, the second time harder, and the lower sound one is kept. ", "Our DFT code warns that the Berry phases' mesh is coarse, but 2×2×4 k-points changed 7 polarisations by 0.2% at most.", "Another quasi-random arrangement of the dopants changed 12 uniform barriers by 4% on average, and 19 meV per formula unit at most."], "starting_state": {"r²SCAN+rVV10": {"a_A": 3.296, "c_A": 5.143, "c_over_a": 1.56, "mean_u": 0.3855, "least_and_most_buckling_of_a_column_A": [0.43, 0.63], "volume_per_cation_site_A3": 24.2, "by_element": {"Ga": {"coordination": 4.0, "bond_A": 1.97, "bader_charge_e": 1.65}, "Y": {"coordination": 4.1, "bond_A": 2.226, "bader_charge_e": 2.02}, "N": {"coordination": 3.9, "bond_A": 1.979, "bader_charge_e": -1.68}}, "mean_stress_in_the_plane_GPa": 7.2}, "gap_eV": {"r²SCAN+rVV10": 2.06, "HSE06": 2.91}}, "uniform_reversal": {"by the layered hexagonal structure": {"motion": "Each buckled layer flattens, and buckles the other way.", "barrier_meV_per_formula_unit": {"r²SCAN+rVV10": 416.5, "r²SCAN": 416.7, "PBEsol": 393.3, "LDA": 411.0, "HSE06": 421.5}, "polarisation_uC_per_cm2": {"r²SCAN+rVV10": 119.0, "r²SCAN": 118.7, "PBEsol": 118.8, "LDA": 121.0}, "steepest_slope_as_a_field_there_and_back_MV_per_cm": {"r²SCAN+rVV10": [34.4, 34.4], "r²SCAN": [34.7, 34.6], "PBEsol": [32.4, 32.4], "LDA": [34.2, 34.2]}, "reversed_state's_energy_meV_per_formula_unit": {"r²SCAN+rVV10": 0.3, "r²SCAN": 0.4, "PBEsol": 0.3, "LDA": 0.3}, "r²SCAN+rVV10": {"anions'_mean_travel_against_the_cations_A": 1.178, "effective_charge_of_an_anion_over_that_travel_e": -3.05, "images": {"charge_switched_uC_per_cm2": [0.0, 6.6, 19.4, 37.1, 59.4, 87.1, 119.0, 150.4, 178.2, 200.6, 218.6, 231.4, 237.9], "energy_meV_per_formula_unit": [0.0, 14.5, 61.4, 145.4, 258.9, 369.0, 417.0, 370.8, 260.9, 147.0, 61.6, 14.7, 0.3], "largest_force_left_eV_per_A": 0.02}}, "top": {"r²SCAN+rVV10": {"a_A": 3.296, "c_A": 4.881, "c_over_a": 1.481, "mean_u": 0.5, "least_and_most_buckling_of_a_column_A": [-0.01, 0.01], "volume_per_cation_site_A3": 22.96, "by_element": {"Ga": {"coordination": 3.2, "bond_A": 1.897, "bader_charge_e": 1.69}, "Y": {"coordination": 4.4, "bond_A": 2.2, "bader_charge_e": 1.99}, "N": {"coordination": 3.1, "bond_A": 1.904, "bader_charge_e": -1.71}}, "mean_stress_in_the_plane_GPa": -8.0}, "gap_eV": {"r²SCAN+rVV10": 1.95, "HSE06": 2.76}}}}, "lowest_free_path_found": {"search": "PET-MAD relaxed 10 paths, towards 1 reversed state. The one that was kept, by its r²SCAN+rVV10 top, began as the route by the layered hexagonal structure, taken by single columns. It has 21 high summits in PET-MAD, of which r²SCAN+rVV10 refined 1.", "barrier_meV_per_formula_unit": {"r²SCAN+rVV10": 91.5, "r²SCAN": 86.9, "PBEsol": 86.2, "LDA": 91.8, "HSE06": 85.5}, "r²SCAN+rVV10": {"barrier_eV_per_cell": 4.39, "barrier_over_the_lowest_uniform_one": 0.22, "columns_at_the_top": {"under a fifth of the way": 13, "on their way": 1, "over four fifths of the way": 10}}, "top": {"r²SCAN+rVV10": {"a_A": 3.296, "c_A": 5.202, "c_over_a": 1.578, "mean_u": 0.483, "least_and_most_buckling_of_a_column_A": [-0.66, 0.66], "volume_per_cation_site_A3": 24.47, "by_element": {"Ga": {"coordination": 3.9, "bond_A": 1.961, "bader_charge_e": 1.65}, "Y": {"coordination": 4.1, "bond_A": 2.235, "bader_charge_e": 2.02}, "N": {"coordination": 3.8, "bond_A": 1.97, "bader_charge_e": -1.68}}, "mean_stress_in_the_plane_GPa": 5.3}, "gap_eV": {"r²SCAN+rVV10": 1.89, "HSE06": 2.74}}}, "changes": {"from": "GaN with Y on 8.33% of the cation sites, as a (0001) film at 0% biaxial strain", "the barrier to uniform reversal by the layered hexagonal structure, in meV per formula unit": {"r²SCAN+rVV10": -91.4, "r²SCAN": -82.5, "PBEsol": -87.7, "LDA": -94.9, "HSE06": -84.1, "methods_agree_on_the_sign": "yes"}, "the barrier on the lowest free path found, in meV per formula unit": {"r²SCAN+rVV10": -10.4, "r²SCAN": -8.7, "PBEsol": -9.6, "LDA": -11.1, "HSE06": -7.6, "methods_agree_on_the_sign": "yes"}, "the polarisation that reverses by the layered hexagonal structure, in μC/cm²": {"r²SCAN+rVV10": -8.2, "r²SCAN": -7.9, "PBEsol": -8.2, "LDA": -8.5, "methods_agree_on_the_sign": "yes"}}, "r²SCAN+rVV10_structure_at_the_top_by_the_layered_hexagonal_structure": {"cell_A": [[9.889, 0.0, 0.0], [0.0, 11.418, 0.0], [0.0, 0.0, 9.762]], "fractional_positions": {"Ga": "0.0012 0.0016 0.9720; 0.1663 0.2514 0.9716; 0.0026 0.1675 0.2160; 0.1632 0.4178 0.2154; 0.9918 0.0018 0.4704; 0.1588 0.2513 0.4703; 0.9996 0.1683 0.7272; 0.1616 0.4168 0.7230; 0.0001 0.4998 0.9717; 0.1651 0.7503 0.9685; 0.0036 0.6665 0.2159; 0.1633 0.9151 0.2159; 0.9898 0.4991 0.4702; 0.1566 0.7512 0.4733; 0.9991 0.6647 0.7272; 0.1608 0.9163 0.7254; 0.3315 0.9994 0.9709; 0.4999 0.2453 0.9737; 0.3294 0.1686 0.2161; 0.4991 0.4089 0.2191; 0.5066 0.2472 0.4707; 0.3293 0.1618 0.7276; 0.3319 0.5011 0.9700; 0.4989 0.7518 0.9662; 0.3290 0.6712 0.2132; 0.4977 0.9228 0.2151; 0.5059 0.7530 0.4774; 0.3289 0.6737 0.7266; 0.5027 0.9170 0.7281; 0.6682 0.9990 0.9716; 0.8338 0.2483 0.9731; 0.6679 0.1649 0.2158; 0.8362 0.4091 0.2138; 0.6753 0.0000 0.4719; 0.8334 0.2486 0.4701; 0.6718 0.1586 0.7272; 0.8392 0.4151 0.7296; 0.6695 0.4989 0.9723; 0.8363 0.7518 0.9712; 0.8383 0.9223 0.2161; 0.6749 0.4978 0.4729; 0.8369 0.7519 0.4734; 0.6730 0.6722 0.7256; 0.8376 0.9171 0.7275", "Y": "0.3317 0.9991 0.4716; 0.5046 0.4125 0.7262; 0.3285 0.5050 0.4659; 0.6669 0.6669 0.2207", "N": "0.0024 0.0049 0.2104; 0.1653 0.2516 0.2122; 0.9982 0.1644 0.4785; 0.1430 0.4108 0.4590; 0.0002 0.0026 0.7320; 0.1671 0.2516 0.7296; 0.9998 0.1683 0.9647; 0.1678 0.4178 0.9804; 0.9963 0.5015 0.2102; 0.1648 0.7491 0.2107; 0.9979 0.6616 0.4787; 0.1421 0.9103 0.4640; 0.0007 0.4989 0.7318; 0.1618 0.7530 0.7312; 0.9986 0.6663 0.9645; 0.1669 0.9168 0.9774; 0.3301 0.0027 0.2223; 0.4979 0.2446 0.2131; 0.3314 0.1880 0.4720; 0.5183 0.4098 0.4755; 0.3289 0.9951 0.7204; 0.5020 0.2251 0.7302; 0.3309 0.1649 0.9715; 0.4980 0.4152 0.9687; 0.3355 0.5018 0.2212; 0.4822 0.7623 0.2120; 0.3318 0.6930 0.4747; 0.5224 0.9124 0.4808; 0.3165 0.5093 0.7165; 0.5021 0.7489 0.7314; 0.3328 0.6666 0.9663; 0.4986 0.9191 0.9623; 0.6672 0.9982 0.2103; 0.8367 0.2450 0.2248; 0.6693 0.1630 0.4630; 0.8328 0.4130 0.4712; 0.6720 0.9958 0.7335; 0.8312 0.2494 0.7185; 0.6690 0.1661 0.9800; 0.8353 0.4131 0.9721; 0.6671 0.4793 0.2100; 0.8531 0.7609 0.2286; 0.6687 0.6638 0.4713; 0.8339 0.9168 0.4716; 0.6879 0.5109 0.7343; 0.8373 0.7536 0.7159; 0.6688 0.6688 0.9743; 0.8354 0.9163 0.9721"}}, "run_times": ["one route's r²SCAN+rVV10 relaxations and elastic bands in our DFT code, with starts and steps from PET-MAD (96 atoms): 809 s on 8 vCPUs (Intel Xeon).", "a search for paths with PET-MAD, and its r²SCAN+rVV10 saddles in our DFT code, 2 runs (96 atoms): 2,486 to 4,833 s each on 16 vCPUs (Intel Xeon).", "r²SCAN+rVV10 single points in our DFT code, with a search for lower electronic states and Bader charges (96 atoms): 497 s on 8 vCPUs (AMD EPYC).", "the phases, bands and saddle relaxed again in r²SCAN, in our DFT code, with steps from PET-MAD (96 atoms): 457 s on 8 vCPUs (AMD EPYC).", "r²SCAN single points in our DFT code, with a search for lower electronic states (96 atoms): 474 s on 8 vCPUs (Intel Xeon).", "the phases, bands and saddle relaxed again in PBEsol, in our DFT code, with steps from PET-MAD (96 atoms): 648 s on 8 vCPUs (Intel Xeon).", "PBEsol single points in our DFT code, with a search for lower electronic states (96 atoms): 184 s on 8 vCPUs (Intel Xeon).", "the phases, bands and saddle relaxed again in LDA, in our DFT code, with steps from PET-MAD (96 atoms): 492 s on 8 vCPUs (AMD EPYC).", "LDA single points in our DFT code, with a search for lower electronic states (96 atoms): 85 s on 8 vCPUs (Intel Xeon).", "HSE06 single points in our DFT code, with a search for lower electronic states (96 atoms): 1,609 s on 16 vCPUs (Intel Xeon).", "r²SCAN+rVV10 single points in our DFT code, with a search for lower electronic states and Berry phases (96 atoms): 1,451 s on 8 vCPUs (Intel Xeon).", "r²SCAN single points in our DFT code, with a search for lower electronic states and Berry phases (96 atoms): 867 s on 8 vCPUs (Intel Xeon).", "PBEsol single points in our DFT code, with a search for lower electronic states and Berry phases (96 atoms): 140 s on 8 vCPUs (AMD EPYC).", "LDA single points in our DFT code, with a search for lower electronic states and Berry phases (96 atoms): 110 s on 8 vCPUs (AMD EPYC)."]}